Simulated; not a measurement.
{"formula": "Mg2PdH4", "space_group": "C2/c", "property": "band gap", "method": {"name": "HSE06, without phonons or spin–orbit coupling, but for the values that name the coupling", "program": "dft", "known_error": "In our tests on nine compounds of Pd, Pt or Ir without moments, none an oxide, fluoride or chloride, HSE06 missed the measured gap by 0.3 eV on average, either way."}, "notes": ["HSE06's band edges were sought on its k-mesh, at points where the ground state's bands lie at or near their edges, and where its own levels pointed to a narrower gap. So a place that symmetry doesn't fix is usually taken from those bands, and is only rough.", "Coordinates of k are in the reciprocal axes of the conventional cell."], "values": {"band_gap_eV": 2.45, "gap_type": "indirect", "valence_top_at": "near k = (0.24, 0.36, −0.25)", "conduction_bottom_at": "near k = (1, 0.13, 0)", "least_direct_gap_eV": 2.84, "least_direct_gap_at": "near k = (0.3, 0, 0.2)", "band_gap_with_spin_orbit_eV": 2.45}, "structure": {"cell": {"a": 15.144, "b": 6.547, "c": 6.758, "beta": 114.21}, "sites": [["Mg", "4e", 0, 0.0335, 0.25], ["Mg", "4e", 0, 0.5399, 0.25], ["Mg", "8f", 0.2341, 0.5066, 0.9197], ["Pd", "8f", 0.1223, 0.2739, 0.5711], ["H", "8f", 0.014, 0.1993, 0.5772], ["H", "8f", 0.123, 0.4714, 0.0515], ["H", "8f", 0.1381, 0.1354, 0.3757], ["H", "8f", 0.2213, 0.2067, 0.8077]], "relaxed_in": "r²SCAN", "starting_structure": "a guess, made by putting other elements into another crystal's structure, and relaxing or resizing it with learned potentials"}, "ground_state": {"method": "r²SCAN", "program": "dft", "energy_above_hull_meV_per_atom": 28, "band_gap_eV": 2.04, "magnetic_order": "none"}, "notes_on_the_results": {"notes": ["Spin–orbit coupling doesn't change the gap in r²SCAN on this structure, and so is taken not to change HSE06's."]}, "run_times": {"this_property": ["HSE06 single point with band energies (28 atoms, 32 k-points, bands at 7 k-points): 43 s on 16 vCPUs (Intel Xeon).", "r²SCAN+SOC single point with band energies (28 atoms, 32 k-points, with a search for the band edges over many further k-points): 36 s on 16 vCPUs (Intel Xeon).", "Together these used 21 vCPU-minutes.", "Of these, the runs added for a study of the band edges with spin–orbit coupling (methods run: r²SCAN+SOC) used 9.6 vCPU-minutes.", "A calculation may also rest on runs that weren't added for it."]}}